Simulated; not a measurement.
{"formula": "CdIn2O4", "space_group": "Fd-3m", "property": "the gap and the moments in a hybrid functional", "method": {"name": "a hybrid functional, starting from the crystal as relaxed in r²SCAN", "program": "dft", "settings": {"hybrid": "B3LYP"}, "run_in": "B3LYP", "as_run": ["The DFT code calculated the crystal as relaxed in r²SCAN, with no atom moved, in B3LYP, which has 20% exact exchange at every range, with parameters fitted to molecules."], "in_general": "Bands and any moments are made self-consistent in the hybrid from the ground state's magnetic order, with atoms held and without spin–orbit coupling. The less a crystal screens, the more exact exchange it needs. In our tests against 125 nonmagnetic solids' measured gaps, HSE06 was mostly nearer where PBE0 gave under 5 eV, which averaged 0.5 too wide. PBE0 was nearer above. Beyond 6.5 eV both fell short. The DFT code gives the levels and the moments, and our own scripts find the band edges among them.", "caveats": ["It is calculated as a normal spinel, with all the Cd on the tetrahedral sites. Real samples can be partly inverted."]}, "notes": ["The DFT code calculated the crystal as relaxed in r²SCAN, with no atom moved, in B3LYP, which has 20% exact exchange at every range, with parameters fitted to molecules."], "structure": {"origin_choice": 2, "cell": {"a": 9.201}, "sites": [["Cd", "8a", 0.125, 0.125, 0.125], ["In", "16d", 0.5, 0.5, 0.5], ["O", "32e", 0.2631, 0.2631, 0.2631]], "relaxed_in": "r²SCAN", "starting_structure": "a measured one from the Crystallography Open Database"}, "values": {"band_gap_by_B3LYP_in_eV": 2.83}, "notes_on_the_results": {"notes": ["Band gap (B3LYP): 2.83 eV, indirect, from L to Γ. The least direct gap is 2.91 eV, at Γ. r²SCAN's own gap is 1.57 eV, and its least direct gap is 1.63 eV."]}, "run_times": {"this_calculation": ["B3LYP single point (14 atoms, 4×4×4 k-mesh): 15 s on 16 vCPUs (AMD EPYC)."]}}